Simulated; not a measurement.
{"formula": "YbS", "space_group": "Fm-3m", "property": "the electronic and static permittivities, Born charges and optical vibrations at Γ", "method": {"name": "the dielectric response, starting from the crystal as relaxed in B3LYP", "program": "our DFT code", "run_in": "B3LYP", "as_run": ["Our DFT code calculated the response to a field and the vibrations at Γ by perturbation theory in B3LYP, for the relaxed crystal."], "by_quantity": ["birefringence: B3LYP, of the electrons alone, at long wavelengths; in size", "refractive index: B3LYP, of the electrons alone, at long wavelengths"], "in_general": "Perturbation theory gives the electronic permittivity and, except in most magnets, the Born charges. Where it can't take the ground state's functional, another stands in. Harmonic vibrations give the ions' part. Against measurements, r²SCAN's electronic permittivity was typically 5% off (HSE06's 2%), at worst 31% high or 66% low, and the top frequency 3%. Across 120 crystals, r²SCAN's static permittivity was typically 4% off below 20, and 21% above. Our DFT code gives the electrons' response and force constants. A repeat uses VASP. Our own scripts take slopes where runs give only forces or Berry phases, impose symmetry and sum rules, find the modes, and apply Gonze and Lee's formulas."}, "notes": ["Our DFT code calculated the response to a field and the vibrations at Γ by perturbation theory in B3LYP, for the relaxed crystal."], "values": {"electronic_permittivity": 5.87, "static_permittivity": 13.8, "refractive_index": 2.423, "birefringence": 0, "lowest_optical_vibration_at_Γ_in_cm⁻¹": 170, "highest_vibration_at_Γ_without_the_longitudinal_shift_in_cm⁻¹": 170, "highest_vibration_at_Γ_with_the_longitudinal_shift_in_cm⁻¹": 260}, "structure": {"cell": {"a": 5.784}, "sites": [["Yb", "4a", 0, 0, 0], ["S", "4b", 0.5, 0.5, 0.5]], "relaxed_in": "B3LYP", "starting_structure": "a measured one from the Crystallography Open Database"}, "notes_on_the_results": {"notes": ["Electronic permittivity ε∞, with the ions held: 5.87. Well below the gap and above the vibrations, the mean gives a refractive index of 2.423.", "Born charges in e, as means over directions: Yb +2.47, S −2.47.", "Static permittivity, with the ions free and the cell held: 13.8. The ions' part comes from the vibration at 170 cm⁻¹, whose kinetic energy is 84% S and 16% Yb.", "Optical vibrations at Γ, without the longitudinal shift, in cm⁻¹: 170* (×3). Those marked * are infrared-active. With the field that a long polar wave brings, the highest frequency in any direction is 260 cm⁻¹."]}, "run_times": {"this_calculation": ["Our DFT code, B3LYP DFPT Γ-point phonons with their ground state (2 atoms, 9×9×9 k-mesh): 2.4 min on 16 vCPUs (Intel Xeon).", "Our DFT code, B3LYP single point (2 atoms, 6×6×6 k-mesh): 11 s on 16 vCPUs (Intel Xeon).", "Our DFT code, B3LYP DFPT permittivity and Born charges with their ground state, 2 runs (2 atoms): 17 s (6×6×6 k-mesh) and 79 s (9×9×9 k-mesh) on 16 vCPUs (Intel Xeon).", "Together these used 66 vCPU-minutes."]}}